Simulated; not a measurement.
{"formula": "K3LiZn2H8", "space_group": "P-3m1", "property": "effective masses", "method": {"name": "r²SCAN without spin–orbit coupling or phonons, as the bare bands' conductivity masses, averaged over each edge's carriers at 300 K", "program": "The DFT code and BoltzTraP2 26.3.1", "known_error": "In our tests against HSE06 with spin–orbit coupling, r²SCAN's mean masses were 8% off for the electrons of 12 semiconductors and 13% off for the holes of nine, which were mostly too light."}, "notes": ["A carrier's mass is the harmonic mean over directions.", "The distance to the next band is the least at one k-point, among the states within 0.1 eV of the edge.", "Coordinates of k are in the reciprocal axes of the conventional cell.", "The remaining notes are on the crystal's structure and ground state.", "The gap in r²SCAN is typically 20 to 30% too narrow, by our tests."], "values": {"electron_mass_mₑ": 0.58, "electron_masses_by_direction_mₑ": {"in the ab plane": 0.64, "along c": 0.48}, "electron_density_of_states_mass_mₑ": 0.92, "effective_density_of_conduction_states_at_300_K_per_cm3": 2.2e+19, "conduction_bottom_at": "K", "distance_to_the_next_conduction_band_eV": 0.93, "hole_mass_mₑ": 1.5, "hole_masses_by_direction_mₑ": {"in the ab plane": 2.5, "along c": 0.83}, "hole_density_of_states_mass_mₑ": 4.0, "effective_density_of_valence_states_at_300_K_per_cm3": 2e+20, "valence_top_at": "near k = (0.08, 0.08, 0)", "distance_to_the_next_valence_band_eV": 0.2}, "structure": {"cell": {"a": 5.59, "c": 7.397}, "sites": [["K", "1a", 0, 0, 0], ["K", "2d", "1/3", "2/3", 0.3245], ["Li", "1b", 0, 0, 0.5], ["Zn", "2d", "1/3", "2/3", 0.7559], ["H", "2d", "1/3", "2/3", 0.972], ["H", "6i", 0.1746, 0.8254, 0.6687]], "relaxed_in": "r²SCAN", "starting_structure": "a calculated one from the Alexandria database"}, "ground_state": {"method": "r²SCAN", "program": "dft", "energy_above_hull_meV_per_atom": 4, "magnetic_order": "none"}, "run_times": {"this_property": ["r²SCAN single point with band energies, 3 runs (14 atoms, 48 k-points): from 5 s (bands at 1 k-point) to 11 s (bands at 38 k-points) on 4 vCPUs (Intel Xeon), summing to 25 s.", "r²SCAN single point with band energies, 4 runs (14 atoms, 48 k-points): from 3 s to 10 s (both of those: bands at 320 k-points) on 16 vCPUs, summing to 23 s.", "BoltzTraP2, band interpolation and Boltzmann transport (14 atoms, 5 bands, 493 irreducible k-points): 16 s on 4 vCPUs (Intel Xeon).", "Together these used 8.9 vCPU-minutes."]}}